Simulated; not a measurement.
{"formula": "MgFeRh2C", "space_group": "P4/mmm", "property": "relaxed structure and formation energy", "method": {"name": "r²SCAN", "program": "dft", "known_error": "On magnetic metals in our tests, it missed measured formation enthalpies by 0.08 eV per atom and volumes by 2% on average. Its competing phases and elements may have used any of our builds. Put on one zero, their energies agreed within 0.13 meV per atom in nine of ten, but about one magnetic run in fifty ended in another state."}, "notes": ["A learned potential took the relaxation's first steps, and DFT finished it. No distortion of lower symmetry was looked for, except any that an order of spins or orbitals brings, so the crystal may be unstable against one.", "The hull is built from a list of measured and predicted phases of these elements, in the same method. Most of those were relaxed by a learned potential and then loosely by DFT, which in a few left the potential's cell as it was.", "In our tests the cohesive energies of 22 transition metals missed by 0.4 eV per atom on average, and a compound carries its elements' errors in proportion.", "The states at the Fermi level are averaged over about 0.1 eV.", "Our list of phases has no other structure of this formula, so none was compared.", "r²SCAN puts the magnetic metals Cr, Fe and Co too low in energy beside many of their compounds, so one that has been made can seem unstable, most of all where that element is among its competing phases. In our tests, the formation energies of CoSb, Co₂P, Zr₂Co, HfCo₂, FeGe, FeSi and Cr₃Si lay about 0.1 to 0.2 eV per atom above measured ones, but those of Pt's alloys with Cr or Fe (CrPt₃, FePt, FePt₃ and Fe₃Pt) lay about as far below.", "r²SCAN can give a metal moments that are too large, or that the real one lacks, and can choose the wrong order."], "structure": {"cell": {"a": 4.067, "c": 3.847}, "sites": [["Mg", "1a", 0, 0, 0], ["Fe", "1c", 0.5, 0.5, 0], ["Rh", "2e", 0, 0.5, 0.5], ["C", "1d", 0.5, 0.5, 0.5]], "relaxed_in": "r²SCAN", "before_relaxation": {"source": "a calculated one from the Alexandria database", "space_group": "P4/mmm", "cell": {"a": 4.105, "c": 3.813}, "sites": [["Mg", "1a", 0, 0, 0], ["Fe", "1c", 0.5, 0.5, 0], ["Rh", "2e", 0, 0.5, 0.5], ["C", "1d", 0.5, 0.5, 0.5]]}}, "values": {"formation_energy_eV_per_atom": -0.181, "energy_above_hull_meV_per_atom": 147, "cohesive_energy_eV_per_atom": 5.16, "band_gap_eV": 0.0, "states_at_fermi_level_per_eV_per_atom": 0.83, "unenhanced_sommerfeld_coefficient_mJ_per_K2_per_mol_of_atoms": 1.96, "density_g_per_cm3": 7.78, "volume_Å3_per_atom": 12.72, "magnetic_order": "antiferromagnetic", "kind_of_order_is_decided_in_this_method": true, "net_moment_μB_per_formula_unit": 0.0, "dimensions_of_bonding": 3, "is_polar": false, "nearest_neighbours_Å": {"Fe–C": 1.92, "Rh–C": 2.03, "Mg–Rh": 2.8}, "neighbours": {"Mg": "8 Rh at 2.80 Å and 4 Fe at 2.88 Å [cuboctahedron]", "Fe": "2 C at 1.92 Å (180° apart), 8 Rh at 2.80 Å and 4 Mg at 2.88 Å", "Rh": "2 C at 2.03 Å (180° apart), 4 Mg at 2.80 Å, 4 Fe at 2.80 Å and 4 Rh at 2.88 Å", "C": "2 Fe at 1.92 Å and 4 Rh at 2.03 Å [CFe₂Rh₄ octahedron]"}, "shortest_distances_of_other_pairs_Å": {"Mg–Mg": 3.85, "Fe–Fe": 3.85}, "lowest_mixture_of_other_formulas": [{"formula": "MgFeRh2", "space_group": "P4/mmm", "share_of_atoms": 0.8, "formation_energy_eV_per_atom": -0.41, "structure_is_from": "OQMD"}, {"formula": "C", "share_of_atoms": 0.2}], "energy_above_that_mixture_meV_per_atom": 147}, "notes_on_the_results": {"notes": ["The formation energy is relative to hcp Mg, ferromagnetic bcc Fe, fcc Rh and graphite."]}, "run_times": {"relaxation_and_ground_state": ["The learned potential PET-OMat, first guess at the structure, which DFT may not use (5 atoms): 9 s on 4 vCPUs (AMD EPYC).", "r²SCAN single point, 18 runs: from 5 s (5 atoms, 490 k-points, light settings) to 27 s (10 atoms, 648 k-points, spin-polarised) on 4 vCPUs (AMD EPYC), summing to 3.2 min.", "r²SCAN relaxation (5 atoms, 588 k-points, spin-polarised, 6 steps): 16 s on 4 vCPUs (AMD EPYC).", "r²SCAN relaxation (10 atoms, 300 k-points, spin-polarised, 5 steps): 14 s on 16 vCPUs (AMD EPYC).", "r²SCAN single point with band energies (10 atoms, 648 k-points, bands at 165 k-points, spin-polarised): 73 s on 16 vCPUs (Intel Xeon).", "Together these used 38 vCPU-minutes."]}}